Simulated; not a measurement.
{"formula": "Y2MnO2Se2", "space_group": "C2/m", "property": "magnetic ordering temperature, exchange couplings and magnons", "method": {"name": "r²SCAN fit to collinear orders' energies, with a classical Monte Carlo", "program": "The DFT code and UppASD 6.0.2", "known_error": "On insulators in our tests, it came within a quarter of the measured ordering temperature for 8 of 17, and was mostly too high."}, "notes": ["These values belong to the calculated collinear order, which may well not be the real one, and another order would have others.", "The couplings are from the energies of collinear orders, with the relaxed crystal held. 16 runs were made, in cells of up to 28 atoms. The k-meshes have 24 to 48 points.", "The Curie–Weiss temperature is much rougher than an ordering temperature, and can have the wrong sign where couplings compete.", "With the same couplings, quantum spins S would have mean-field and Curie–Weiss temperatures (S + 1)/S times as large as these classical ones.", "For Cr, Mn, Fe and Ni, r²SCAN's couplings are about 1.2 to 2.2 times too strong (judging by Alaei et al., arXiv:2504.15764). Classical spins order too low, which partly hides that in the temperature.", "The remaining notes are on the crystal's structure and ground state.", "r²SCAN can choose the wrong magnetic order, or give one to a crystal that really has none."], "caution": "Some of these results are doubtful; see the notes after them.", "values": {"neel_temperature_K": null}, "structure": {"cell": {"a": 11.307, "b": 3.773, "c": 6.975, "beta": 122.05}, "sites": [["Y", "4i", 0.1912, 0, 0.7504], ["Mn", "2a", 0, 0, 0], ["O", "4i", 0.2007, 0, 0.0827], ["Se", "4i", 0.4332, 0, 0.6671]], "relaxed_in": "r²SCAN", "starting_structure": "a calculated one from the Alexandria database"}, "ground_state": {"method": "r²SCAN", "program": "dft", "energy_above_hull_meV_per_atom": 72, "magnetic_order": "antiferromagnetic"}, "notes_on_the_results": {"notes": ["The fit is too poor for any of the figures below to be given as a value. Such a misfit comes from couplings of more than two spins, from orbitals that are filled differently in different orders, or from longer couplings than could be fitted.", "They are fitted to E = −Σ J e·e over pairs of unit vectors, so a positive J favours parallel spins. There are 5 couplings, out to 7.5 Å, which take in those of longer bonds. Of the couplings, 3 are too small to tell from none, and taken as none. The fit misses the energies by 2.4 meV per spin, where those energies span 17 meV per spin. The spins are Mn 5.0 μB, by the orders' net moments.", "The chief couplings in meV, each with the first atom's number of such neighbours and how their spins lie: Mn–Mn −4.90 (2 at 3.77 Å, opposed), −3.81 (2 at 6.98 Å, parallel).", "All of one atom's couplings add up to: Mn +2.19 meV. In such a sum each counts as positive where it favours this order. In the model, parallel spins lie 9.8 meV per spin above this order, with the structure held.", "Cooled in UppASD, the model ends in a spiral or canted state, 7.6 meV per spin below this order. That gain is 87.4% of the cooled state's energy. In that state the Mn–Mn pairs at 6.98 Å that are parallel in this order have a mean cosine of −1.00.", "In a classical Monte Carlo (UppASD) the cooled state orders at 28 K, against 67 K in mean field. That state isn't the collinear order that was calculated. In one direction its order has next to no stiffness, since its layers or chains are hardly coupled or since couplings cancel, and a lone layer or chain of such spins never quite orders. So the Monte Carlo's figure is only an estimate: the temperature at which the order spreads across the finite sample that was simulated, or across one of its layers. Whether and where the real crystal orders would depend on its anisotropy and on quantum fluctuations, which are left out. The Curie–Weiss temperature is −67 K for these classical spins.", "The remaining notes are on the crystal's structure and ground state.", "Another structure of this formula, one built by analogy with a form of Ce₂MnO₂Se₂, in space group P-4m2, lies 55 meV per atom below the crystal.", "Without a U, the gap in r²SCAN of a compound with moments on an open d shell can be several times too narrow."]}, "run_times": {"this_property": ["r²SCAN single point, 10 runs (spin-polarised): from 4 s (14 atoms, 45 k-points) to 50 s (28 atoms, 24 k-points) on 16 vCPUs, summing to 3.2 min.", "r²SCAN single point, 6 runs (14 atoms, 36 k-points, spin-polarised): 23 to 32 s each on 4 vCPUs (Intel Xeon), summing to 2.6 min.", "UppASD, classical Heisenberg Monte Carlo temperature scan with the model's ground state (2 spins and 4 couplings per cell, supercells of some thousands of spins): 67 s on 16 vCPUs (AMD EPYC).", "Together these used 80 vCPU-minutes."]}}